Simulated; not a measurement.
{"formula": "CsAg5Te3", "space_group": "P4_2/mnm", "property": "core-level shift in X-ray photoemission", "of": {"line": "Cs 3d", "reference": "caesium, in space group 229"}, "method": {"name": "r²SCAN without spin–orbit coupling, with a core electron taken out of one atom in a supercell of 108 atoms, and the valence electrons relaxed (ΔSCF). Our own script subtracts the reference crystal's result", "program": "VASP 6.6.1, with our DFT code and pydefect 0.10.1 for a charged supercell's images", "known_error": "In our tests on 31 lines of mostly covalent crystals with a gap and no oxygen or halogen, it missed the measured shifts by 0.3 eV on average, usually too high, and by about 0.9 in diamond, AlN and ZnS, while in ionic oxides most shifts were about 1 eV too high."}, "notes": ["The hole leaves the supercell charged. The screening part includes a correction of +0.14 eV for its periodic images, with the electrons' permittivity of 9.9 to 10.2 that our DFT code gives in r²SCAN.", "Counted from the valence band's top, as the known error's measurements of such crystals are too, a shift tells as much of that top as of the atom's charge. Counted from the Fermi level, as most spectra are, the line would lie higher by up to that top's real distance from the conduction band. The top is r²SCAN's, whose error differs between kinds of state, so a small shift between two crystals with unlike tops may be the functional's.", "If the valence band's top is mainly of the p states of Te, spin–orbit coupling would raise it, and the shift with it, by tenths of an eV.", "A positive shift is a higher binding energy than the reference's. The initial-state part is from the level's depth in the ground state, and the screening part is positive where the hole is screened less well than in the reference. Satellites, vibrations and surfaces are left out.", "The level's depth is from the crystal's own cell, and the screening part from two runs of the supercell with the same settings, with the hole and without. There the hole's atom is a species of its own, and the others may have softer PAW files.", "The reference was calculated at its measured structure.", "The remaining notes are on the crystal's structure and ground state.", "The ground state's band edges weren't searched for again with spin–orbit coupling, so its gap with that may be too wide. The ground state's two gaps alone don't show whether spin–orbit coupling has inverted the bands.", "r²SCAN+rVV10 puts Cu's and Ag's filled d levels too high, so such a compound's gap is typically 0.6 to 1.1 eV too narrow, and can close."], "values": {"binding_energy_from_the_valence_band_top_eV": 724.97, "binding_energy_shift_eV": -1.63, "initial_state_part_eV": -2.23, "screening_part_eV": 0.6, "counted_from": "the valence band's top", "reference_counted_from": "the Fermi level"}, "structure": {"cell": {"a": 14.619, "c": 4.547}, "sites": [["Cs", "4f", 0.1114, 0.1114, 0], ["Ag", "4g", 0.1802, 0.8198, 0], ["Ag", "8i", 0.0143, 0.3977, 0], ["Ag", "8i", 0.211, 0.415, 0], ["Te", "4f", 0.3998, 0.3998, 0], ["Te", "8i", 0.1765, 0.6146, 0]], "relaxed_in": "r²SCAN+rVV10", "starting_structure": "a measured one from the Crystallography Open Database"}, "ground_state": {"method": "r²SCAN+rVV10", "program": "our DFT code", "energy_above_hull_meV_per_atom": 0, "magnetic_order": "none"}, "run_times": {"this_property": ["Our DFT code, r²SCAN DFPT permittivity and Born charges with their ground state (36 atoms, 32 k-points, 108-point k-mesh for the density and further k-points of its own for the field's response): 3.7 min on 32 vCPUs (Intel Xeon).", "pydefect, image-charge correction: 1 s on 4 vCPUs (AMD EPYC).", "Its runs, timed or not, include those on its reference."]}}